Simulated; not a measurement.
{"formula": "LaInO3", "space_group": "Imma", "property": "Seebeck coefficient against doping and temperature", "of": {"carriers": "holes"}, "method": {"name": "Boltzmann equation at a constant relaxation time, on HSE06's bands with spin–orbit coupling, as our own script fitted them to its levels and r²SCAN's", "program": "The DFT code and BoltzTraP2 26.3.1", "known_error": "In our only tests with gaps over 1 eV in r²SCAN, on three oxides and TiCoSb, whose gaps reach 2.2 eV, it fell short of all 14 measured coefficients, typically by a third."}, "notes": ["BoltzTraP2 interpolated the bands from 301 k-points that symmetry leaves distinct, and misses further points near the edges by about 1 meV.", "Each mass is that of one parabolic band with as many holes and the same conductivity or Seebeck coefficient.", "While one sign of carrier conducts, the coefficient depends on how the relaxation time changes with energy, and not on its length. The second set of values has scattering in proportion to the density of states, which in doped crystals missed measurements by more, nearly always falling short, and sometimes had the wrong sign.", "Doping only moves the Fermi level in the static crystal's bands, which is crude at 10²¹ per cm³. Phonon drag and polarons are left out, and whether the crystal can be so doped or so heated isn't calculated.", "The remaining notes are on the crystal's structure and ground state.", "The gap in r²SCAN is typically 20 to 30% too narrow, by our tests."], "caution": "Some of these results are doubtful; see the notes after them.", "values": {"net_doping_per_cm3": [1e+18, 1e+19, 1e+20, 1e+21], "seebeck_coefficient_microvolt_per_K": {"300 K": [600, 402, 207, 74], "600 K": [702, 504, 309, 149], "900 K": [775, 576, 380, 200]}, "seebeck_coefficient_with_scattering_by_density_of_states_microvolt_per_K": {"300 K": [558, 362, 177, -15], "600 K": [634, 436, 239, 50], "900 K": [690, 491, 294, 104]}, "seebeck_coefficient_by_axis_microvolt_per_K": {"a": {"300 K": [600, 402, 206, 55], "600 K": [686, 488, 293, 127], "900 K": [755, 557, 360, 180]}, "b": {"300 K": [796, 607, 476, 274], "600 K": [914, 715, 512, 275], "900 K": [891, 692, 492, 280]}, "c": {"300 K": [597, 400, 206, 76], "600 K": [702, 504, 310, 150], "900 K": [776, 577, 381, 201]}}, "conductivity_over_relaxation_time_1e18_per_ohm_m_s": {"300 K": [0.032, 0.32, 3.1, 23], "600 K": [0.025, 0.25, 2.4, 19], "900 K": [0.018, 0.18, 1.8, 16]}, "conductivity_over_relaxation_time_by_axis_1e18_per_ohm_m_s": {"a": {"300 K": [0.058, 0.57, 5.7, 39], "600 K": [0.042, 0.42, 4.1, 30], "900 K": [0.029, 0.29, 2.8, 23]}, "b": {"300 K": [0.00045, 0.0045, 0.048, 3.4], "600 K": [0.0029, 0.03, 0.32, 5.1], "900 K": [0.0046, 0.046, 0.47, 5.4]}, "c": {"300 K": [0.038, 0.37, 3.6, 27], "600 K": [0.029, 0.29, 2.8, 23], "900 K": [0.021, 0.21, 2.1, 18]}}, "fermi_level_below_the_valence_band_top_eV": {"300 K": [-0.12, -0.06, 0.01, 0.14], "600 K": [-0.3, -0.18, -0.05, 0.1], "900 K": [-0.51, -0.33, -0.15, 0.04]}, "conductivity_mass_in_electron_masses": {"300 K": [0.89, 0.89, 0.9, 1.2], "600 K": [1.1, 1.1, 1.2, 1.5], "900 K": [1.5, 1.5, 1.6, 1.8]}, "seebeck_mass_in_electron_masses": {"300 K": [2.3, 2.3, 2.2, 2.5], "600 K": [2.5, 2.5, 2.5, 3.0], "900 K": [2.9, 2.9, 3.0, 3.2]}, "highest_power_factor_over_relaxation_time_1e10_W_per_m_K2_s": {"300 K": 14, "600 K": 43, "900 K": 62}, "doping_at_that_power_factor_per_cm3": {"300 K": 2e+20, "600 K": 1e+21, "900 K": 1e+21}, "seebeck_coefficient_at_that_power_factor_microvolt_per_K": {"300 K": 164, "600 K": 149, "900 K": 200}, "gap_of_these_bands_eV": 4.23}, "structure": {"cell": {"a": 5.817, "b": 8.357, "c": 5.814}, "sites": [["La", "4e", 0, 0.25, 0.4788], ["In", "4a", 0, 0, 0], ["O", "4e", 0, 0.25, 0.8807], ["O", "8g", 0.25, 0.0697, 0.25]], "relaxed_in": "r²SCAN", "starting_structure": "a calculated one from the Alexandria database"}, "ground_state": {"method": "r²SCAN", "program": "dft", "energy_above_hull_meV_per_atom": 31, "magnetic_order": "none"}, "notes_on_the_results": {"notes": ["The bands are r²SCAN's, corrected by a fit to HSE06's own levels at 56 k-points. Near the edges the fit misses a point that is left out of it by about 4 meV, on average.", "The bands have a gap of 4.23 eV, against a gap of 3.38 eV in r²SCAN with spin–orbit coupling. HSE06 places f bands only roughly, so these results would be unreliable if the narrow f bands of La lay near a band edge, which this calculation doesn't tell.", "Within 0.3 eV of their top, the valence bands have maxima at the zone-boundary point k = (0, 1, 0) (one valley), at the zone-boundary point k = (0.5, 0, 0.5) (2 valleys, 0.16 eV lower), at the zone-boundary point k = (0.5, 0, 0.5) (2 valleys, 0.18 eV lower) and at Γ (one valley, 0.23 eV lower). Here k is in the reciprocal axes of the conventional cell. Valleys with a barrier of under 15 meV between them count as one.", "The values without an axis are for grains of all orientations side by side. It can conduct under 5% as well along b as it does at best, so the coefficient there is of little use.", "The highest power factor is sought among the dopings of 10¹⁷ to 10²¹ per cm³ that give the coefficient the carriers' own sign, and leave the Fermi level within 0.5 eV of the gap. At 600 and 900 K it is still rising at one of those limits.", "The remaining notes are on the crystal's structure and ground state.", "The crystal lies 31 meV per atom above another structure of this formula, a measured one (COD 2013696) in space group Pnma."]}, "run_times": {"this_property": ["r²SCAN+SOC single point with band energies, 4 runs (10 atoms, 72 k-points): from 14 s (bands at 17 k-points) to 42 s (bands at 143 k-points) on 16 vCPUs (Intel Xeon), summing to 2.1 min.", "r²SCAN+SOC single point with band energies (10 atoms, 72 k-points, bands at 8 k-points): 18 s on 4 vCPUs (Intel Xeon).", "Gaussian-process model of a hybrid's correction to the bands, 3 runs: 1 to 2 s each on 4 vCPUs (AMD EPYC), summing to 5 s.", "HSE06+SOC single point with band energies, 2 runs (10 atoms, 3×3×3 k-mesh, light settings): 91 s (bands at 20 k-points) and 2.3 min (bands at 28 k-points) on 16 vCPUs (Intel Xeon).", "BoltzTraP2, band interpolation and Boltzmann transport (10 atoms, 8 bands, 301 irreducible k-points): 6 s on 4 vCPUs (AMD EPYC).", "BoltzTraP2, band interpolation and search for valleys (10 atoms, 8 bands, 301 irreducible k-points): 4 s on 4 vCPUs (AMD EPYC).", "Together these used 97 vCPU-minutes."]}}